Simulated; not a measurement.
{"formula": "KMoO2(PO4)", "space_group": "Fddd", "property": "large polarons", "method": {"name": "r²SCAN, by Fröhlich's model and Feynman's solution of it, from the band masses, the Born charges and the vibrations at Γ", "program": "dft", "known_error": "In our tests on six simple semiconductors and halides, the electrons' coupling lay within 20% of the value that follows from measurements in five (listed by Devreese, arXiv:cond-mat/0004497) and was half of it in CuCl (whose measured phonon we took from memory), and holes, edges of d or f bands and compounds of Pb, Bi or Po weren't tested."}, "notes": ["Masses are in electron masses, at the polar phonons' energy from each band edge, and α is the Fröhlich coupling. The model leaves out short-range forces, which can trap a carrier whatever its α.", "Here k is in the reciprocal vectors of the cell that is given.", "The remaining notes are on the crystal's structure and ground state.", "In a wide-gap oxide of Ti, V, Nb, Ta, Mo or W, the gap in r²SCAN is typically 0 to 15% below the measured edge of absorption, by our tests."], "caution": "Some of these results are doubtful; see the notes after them.", "structure": {"origin_choice": 2, "cell": {"a": 11.142, "b": 12.373, "c": 15.503}, "sites": [["K", "16e", 0.3444, 0.125, 0.125], ["Mo", "16f", 0.125, 0.4029, 0.125], ["P", "16g", 0.125, 0.125, 0.4908], ["O", "32h", 0.0337, 0.0683, 0.4294], ["O", "32h", 0.0627, 0.0387, 0.7061], ["O", "32h", 0.0781, 0.3158, 0.2027]], "relaxed_in": "r²SCAN", "starting_structure": "a calculated one from the Materials Project"}, "values": {"electron_frohlich_coupling": 8.59, "electron_polaron_binding_meV": null, "electron_polaron_mass_m_e": null, "hole_frohlich_coupling": 8.33, "hole_polaron_binding_meV": null, "hole_polaron_mass_m_e": null, "mean_longitudinal_polar_phonon_meV": 56}, "ground_state": {"method": "r²SCAN", "program": "dft", "energy_above_hull_meV_per_atom": 0, "magnetic_order": "none"}, "notes_on_the_results": {"notes": ["ε∞ is 2.97 and ε₀ is 9.49, and 1/ε∞ − 1/ε₀, as a mean over directions, is 0.229. The longitudinal polar modes that screen most lie between 16 and 136 meV. One mean stands for them only roughly.", "Electrons, at Γ: the conductivity mass is 4.3, and α uses ⟨√m⟩² = 5.1. Summed over the polar modes, α is 8.59, and with a mean phonon of 55 meV the length √(ħ/2mω) is 3.7 Å. The polaron is bound by 595 meV, and its mass is 600. With the band's anisotropy, the coupling is taken to add to the polaron's mass as α = 10.44 would in a round band. By direction and band, the masses run from about 2.2 to 11 or more, so one mass stands for them only roughly. The polaron's binding and mass count as no value, since so strongly coupled a carrier may well trap itself and hop, which a large polaron's model doesn't describe. Another valley at a point near k = (0.92, 0, 0), 0.05 eV further from the gap, is left out.", "Holes, at Γ: the conductivity mass is 4.6, and α uses ⟨√m⟩² = 4.7. Summed over the polar modes, α is 8.33, and with a mean phonon of 56 meV the length √(ħ/2mω) is 3.8 Å. The polaron is bound by 573 meV, and its mass is 200. The polaron's binding and mass count as no value, since so strongly coupled a carrier may well trap itself and hop, which a large polaron's model doesn't describe."]}, "run_times": {"this_property": ["r²SCAN DFPT Γ-point phonons, permittivity and Born charges with their ground state (36 atoms, 16 k-points, further k-points of its own for the field's response): 96 s on 16 vCPUs (AMD EPYC).", "r²SCAN single point with band energies, 3 runs (36 atoms, 16 k-points): from 8 s (bands at 10 k-points) to 16 s (bands at 56 k-points) on 16 vCPUs (AMD EPYC), summing to 33 s.", "r²SCAN single point with band energies (36 atoms, 16 k-points, bands at 5 k-points): 16 s on 4 vCPUs (Intel Xeon).", "Together these used 35 vCPU-minutes."]}}